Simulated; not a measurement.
{"material": "Co(0001) on SiO₂(111) (α-cristobalite structure)", "family": "metal films on oxides and halides", "design": {"metal": "Co(0001)", "substrate": "cristobalite-SiO2(111)"}, "interface": "Co(0001) on SiO₂(111) (α-cristobalite structure)", "metal_structure": "hcp", "model": "A clean film on a clean face, at 0 K. It is strained to a common cell with at least six of its atoms to a layer, and never to a smaller one or a multiple of that, even where the two lattices match, so it usually meets the face at many different sites. The work of adhesion is the work to part them, or twice the metal's surface energy if that is less. The contact angle follows from it by the Young–Dupré equation.", "method": "r²SCAN+rVV10 with PAW, in the DFT code. The learned potential PET-MAD searched for the face's reconstruction and the film's placing, and DFT relaxed the lowest that it found, with the ceramic's lower half held and the film's outer layers rigid. There is no dipole correction. The film was laid on two reconstructions. The first is from a search of the face's smallest cell, and the second is the lowest that fits this cell from further searches, of larger cells too. The work is counted from the more stable interface, which is the second, to the lower of the two bare slabs and of the two free films. The structures, the distances and the work before the sides relax are that interface's. Each material's crystal, the ceramic's surface energy and the metal's were calculated once beforehand, and aren't among this design's timed runs. The crystals are from the DFT code, and a surface energy whose method isn't given above is from the DFT code.", "check_against_measurements": {"summary": "The work of adhesion was compared with published wetting, mostly read at second hand (Harding 1970, Ogino 1973, Li 1992, Gladkikh 2015, and others). Nearly all is of liquid drops, whose works were divided by 0.78, the median ratio of the liquids' measured tensions to the calculated surface energies. On 46 pairs, changes were 0.73 J/m² off, against 0.84 for predicting none, but changes of substrate alone were no better than predicting none, and Fe, Co and Ni on silica came out about 1 J/m² too low. So the least change is supported only for a change of metal. A single contact angle, fitted to all pairs, does better, at 0.60. Pairs that reacted in the laboratory were left out, though some are allowed here, such as Ti on MgO. The angle was not scored, and the height and the barrier are unchecked. Three pairs that were found later, on Y₂O₃ and BaTiO₃, were missed by 0.4 to 0.6 J/m², and leave those figures nearly as they are. Only 16 of the listed crystals were compared, so the rest are unchecked, as are films of Sb, Bi and compounds.", "properties": {"work of adhesion": {"bar": "missed, with an error in a change of 0.73 J/m² where at most 0.45 was allowed, and 73% of signs right where 80% were needed", "least_change_taken_as_resolved": "0.8 J/m²"}}, "failed": {"a work of adhesion's change between two substrates": "an error in a change of 0.68 J/m², against a bar of 0.45 and 0.60 for predicting no change"}}, "warnings": ["The pair was screened for reactions by a potential with no spin, which can miss this metal's."], "caution": "Some of these results are doubtful; see the notes after them.", "work_of_adhesion_J_per_m2": 0.29, "work_to_part_J_per_m2": 0.29, "work_to_part_before_sides_relax_J_per_m2": 0.33, "work_to_part_by_PET_MAD_J_per_m2": 0.11, "given_back_as_sides_relax_J_per_m2": {"film": 0.03, "ceramic": 0.01}, "contact_angle_degrees": 152, "metal_surface_energy_J_per_m2": 2.55, "ceramic_surface_energy_mean_of_both_faces_J_per_m2": null, "first_layer_above_highest_ceramic_atom_angstrom": 2.54, "first_layer_to_nearest_ceramic_atom": {"Co–Si": {"least_angstrom": 3.47, "mean_angstrom": 3.96, "film_atoms": 10, "film_atoms_near_the_least": 4, "near_means_within_angstrom": 0.35}, "Co–O": {"least_angstrom": 2.33, "mean_angstrom": 3.31, "film_atoms": 10, "film_atoms_near_the_least": 1, "near_means_within_angstrom": 0.35}}, "in_the_top_angstrom_of_a_cell_of_the_bare_face": "3 O and 2 Si, for the reconstruction under the film", "area_angstrom2": 52.5, "film_principal_strains": [0.0698, -0.0669], "angle_as_laid_between_film_shortest_in_plane_bond_and_face_shortest_repeat_degrees": 17.4, "k_mesh": [4, 4, 1], "electron_barrier_with_HSE06_edges_eV": 2.67, "ceramic_HSE06_gap_on_its_mesh_eV": 7.63, "barrier_range_over_the_middle_atoms_eV": 0.48, "barrier_definition": "The bulk's HSE06 conduction edge, lined up on the electrostatic potential at the slab's middle atoms, less the slab's r²SCAN+rVV10 Fermi level. The range is the span of those atoms' line-ups. That span is between single sites of a thin, relaxed slab, and isn't the mean's error. In 173 test designs the innermost atoms alone moved the mean by at most about 0.25 eV.", "crystals": ["SiO₂ is indexed in P41212, with a = 4.897 Å, c = 6.746 Å, as DFT relaxed it. It started from the Crystallography Open Database's entry 9009686, which PET-MAD relaxed first."], "structure_relaxed_by_PET_MAD": {"cell_angstrom": [[6.925, 0.0, 0.0], [-3.463, 7.583, 0.0], [0.0, 0.0, 31.01]], "elements": ["Si", "O", "O", "O", "Si", "O", "O", "O", "Si", "O", "Si", "O", "Si", "O", "O", "O", "Si", "O", "O", "O", "Si", "O", "Si", "O", "Si", "O", "O", "O", "Si", "O", "O", "O", "Si", "O", "Si", "O", "Si", "O", "O", "O", "Si", "O", "O", "O", "Si", "O", "Si", "O", "Co", "Co", "Co", "Co", "Co", "Co", "Co", "Co", "Co", "Co", "Co", "Co", "Co", "Co", "Co", "Co", "Co", "Co", "Co", "Co", "Co", "Co", "Co", "Co", "Co", "Co", "Co", "Co", "Co", "Co", "Co", "Co", "Co", "Co", "Co", "Co", "Co", "Co", "Co", "Co"], "positions_angstrom": [[4.87, 2.553, 6.587], [4.514, 3.784, 5.529], [-0.776, 6.009, 5.5], [5.914, 1.303, 6.311], [-2.127, 5.378, 5.773], [3.436, 1.876, 6.882], [-1.386, 3.483, 7.754], [3.511, 6.26, 6.253], [6.654, 0.058, 7.12], [1.288, 3.142, 7.768], [2.195, 1.812, 7.914], [1.179, 0.565, 7.672], [0.019, 3.789, 8.517], [0.3, 5.366, 8.651], [2.214, 7.22, 8.347], [2.909, 1.812, 9.36], [1.39, 6.3, 9.413], [-0.203, 3.077, 9.958], [2.387, 5.367, 10.265], [0.516, 7.231, 10.412], [3.456, 1.141, 10.718], [4.715, 4.555, 10.861], [-1.303, 3.244, 11.119], [4.715, 1.932, 11.377], [3.463, 5.339, 11.508], [-2.983, 6.816, 11.924], [2.326, 1.104, 11.834], [-0.589, 3.449, 12.583], [1.426, 0.202, 12.78], [2.651, 4.708, 12.77], [-1.158, 6.908, 13.848], [0.553, 1.264, 13.587], [-0.109, 2.679, 13.91], [2.085, 6.156, 15.057], [2.279, 4.668, 14.336], [1.001, 3.693, 14.601], [-1.151, 7.066, 15.461], [3.348, 0.724, 15.814], [5.573, 2.194, 14.878], [3.648, 4.159, 15.054], [4.715, 1.603, 16.129], [-1.151, 5.497, 16.097], [5.527, 0.443, 16.963], [4.61, 2.999, 17.051], [4.464, 4.517, 16.415], [0.848, -0.012, 15.938], [2.925, 6.828, 16.306], [3.397, 5.524, 17.257], [6.016, 8.679, 19.706], [3.508, 7.932, 19.752], [8.037, 7.178, 19.709], [3.935, 10.182, 19.706], [8.411, 9.446, 19.738], [4.222, 12.472, 19.705], [1.906, 11.703, 19.728], [6.237, 10.958, 19.753], [2.234, 13.99, 19.69], [6.841, 13.194, 19.503], [7.037, 9.694, 21.6], [4.619, 8.924, 21.592], [2.14, 8.18, 21.6], [4.921, 11.213, 21.611], [2.546, 10.436, 21.607], [5.395, 13.468, 21.512], [2.866, 12.725, 21.591], [0.424, 11.977, 21.552], [6.69, 7.407, 21.593], [0.796, 14.224, 21.546], [6.049, 8.676, 23.506], [3.625, 7.918, 23.506], [8.127, 7.159, 23.506], [3.972, 10.192, 23.506], [8.473, 9.434, 23.506], [4.318, 12.467, 23.506], [1.894, 11.709, 23.506], [6.396, 10.951, 23.506], [2.24, 13.984, 23.506], [6.742, 13.226, 23.506], [6.973, 9.687, 25.51], [4.549, 8.929, 25.51], [2.125, 8.171, 25.51], [4.895, 11.204, 25.51], [2.471, 10.445, 25.51], [5.241, 13.478, 25.51], [2.818, 12.72, 25.51], [0.394, 11.962, 25.51], [6.626, 7.412, 25.51], [0.74, 14.236, 25.51]]}, "structure_relaxed_by_DFT": {"cell_angstrom": [[6.925, 0.0, 0.0], [-3.463, 7.583, 0.0], [0.0, 0.0, 31.01]], "elements": ["Si", "O", "O", "O", "Si", "O", "O", "O", "Si", "O", "Si", "O", "Si", "O", "O", "O", "Si", "O", "O", "O", "Si", "O", "Si", "O", "Si", "O", "O", "O", "Si", "O", "O", "O", "Si", "O", "Si", "O", "Si", "O", "O", "O", "Si", "O", "O", "O", "Si", "O", "Si", "O", "Co", "Co", "Co", "Co", "Co", "Co", "Co", "Co", "Co", "Co", "Co", "Co", "Co", "Co", "Co", "Co", "Co", "Co", "Co", "Co", "Co", "Co", "Co", "Co", "Co", "Co", "Co", "Co", "Co", "Co", "Co", "Co", "Co", "Co", "Co", "Co", "Co", "Co", "Co", "Co"], "positions_angstrom": [[4.87, 2.553, 6.587], [4.514, 3.784, 5.529], [-0.776, 6.009, 5.5], [5.914, 1.303, 6.311], [-2.127, 5.378, 5.773], [3.436, 1.876, 6.882], [-1.386, 3.483, 7.754], [3.511, 6.26, 6.253], [6.654, 0.058, 7.12], [1.288, 3.142, 7.768], [2.195, 1.812, 7.914], [1.179, 0.565, 7.672], [0.019, 3.789, 8.517], [0.3, 5.366, 8.651], [2.214, 7.22, 8.347], [2.909, 1.812, 9.36], [1.39, 6.3, 9.413], [-0.203, 3.077, 9.958], [2.387, 5.367, 10.265], [0.516, 7.231, 10.412], [3.456, 1.141, 10.718], [4.715, 4.555, 10.861], [-1.303, 3.244, 11.119], [4.715, 1.932, 11.377], [3.463, 5.339, 11.508], [-2.99, 6.822, 11.896], [2.311, 1.105, 11.808], [-0.584, 3.465, 12.567], [1.412, 0.207, 12.77], [2.639, 4.692, 12.738], [-1.171, 6.918, 13.823], [0.524, 1.273, 13.541], [-0.113, 2.691, 13.903], [2.073, 6.175, 14.989], [2.279, 4.675, 14.316], [1.006, 3.692, 14.58], [-1.165, 7.081, 15.447], [3.33, 0.752, 15.761], [5.571, 2.207, 14.853], [3.662, 4.174, 14.995], [4.698, 1.621, 16.104], [-1.158, 5.514, 16.064], [5.508, 0.452, 16.917], [4.587, 3.019, 17.006], [4.451, 4.537, 16.377], [0.825, 0.01, 15.883], [2.906, 6.841, 16.256], [3.368, 5.532, 17.171], [6.05, 8.662, 19.749], [3.649, 7.901, 19.777], [8.158, 7.155, 19.702], [4.015, 10.178, 19.753], [8.484, 9.431, 19.792], [4.387, 12.446, 19.687], [1.996, 11.683, 19.733], [6.43, 10.94, 19.782], [2.321, 13.966, 19.678], [6.848, 13.209, 19.499], [7.152, 9.715, 21.716], [4.746, 8.95, 21.711], [2.314, 8.187, 21.702], [5.081, 11.234, 21.692], [2.662, 10.468, 21.701], [5.524, 13.491, 21.57], [3.064, 12.744, 21.649], [0.607, 12.0, 21.635], [6.854, 7.432, 21.67], [0.985, 14.244, 21.635], [6.061, 8.68, 23.708], [3.637, 7.922, 23.708], [8.138, 7.164, 23.708], [3.983, 10.197, 23.708], [8.485, 9.439, 23.708], [4.33, 12.472, 23.708], [1.906, 11.713, 23.708], [6.407, 10.955, 23.708], [2.252, 13.988, 23.708], [6.753, 13.23, 23.708], [6.984, 9.691, 25.712], [4.56, 8.933, 25.712], [2.136, 8.175, 25.712], [4.907, 11.208, 25.712], [2.483, 10.45, 25.712], [5.253, 13.483, 25.712], [2.829, 12.724, 25.712], [0.405, 11.966, 25.712], [6.638, 7.417, 25.712], [0.752, 14.241, 25.712]]}, "notes_on_the_results": {"warnings": ["The interface on the other reconstruction lies within 0.1 J/m² of this one, which is too near to tell which would form. It has a height of 1.97 Å. It has a barrier of 4.58 eV.", "The face's reconstructions come from short searches, so the film or the bare face may prefer yet another."], "why_null": "Values of ceramic_surface_energy_mean_of_both_faces_J_per_m2 that aren't known to be sound are left out."}, "run_times": ["search of a film's placings with PET-MAD (88 atoms): 75 s on 16 vCPUs (Intel Xeon).", "r²SCAN+rVV10 relaxation of a slab, 5 runs (40 to 88 atoms): 112 to 2,734 s each on 16 vCPUs (AMD EPYC, Intel Xeon).", "r²SCAN+rVV10 single point of a bare slab, 2 runs (48 atoms): 39 to 46 s each on 16 vCPUs (AMD EPYC, Intel Xeon).", "r²SCAN+rVV10 single point of a bare film, with spin, in the DFT code, 2 runs (40 atoms): 76 to 181 s each on 16 vCPUs (AMD EPYC, Intel Xeon).", "r²SCAN+rVV10 single point of a joined cell, with spin, in the DFT code, 2 runs (88 atoms): 130 to 324 s each on 16 vCPUs (Intel Xeon).", "r²SCAN+rVV10 single point of a crystal (12 atoms): 40 s on 16 vCPUs (Intel Xeon).", "HSE06 single point of a crystal (12 atoms): 16 s on 16 vCPUs (Intel Xeon).", "search of a film's placings with PET-MAD (88 atoms): 74 s on 16 vCPUs (AMD EPYC).", "r²SCAN+rVV10 relaxation of a joined cell, with spin, in the DFT code (88 atoms): 2,372 s on 16 vCPUs (Intel Xeon).", "r²SCAN+rVV10 relaxation of a bare slab, 2 runs (48 atoms): 75 to 94 s each on 16 vCPUs (Intel Xeon).", "r²SCAN+rVV10 relaxation of a bare film, with spin, in the DFT code, 2 runs (40 atoms): 1,441 to 1,994 s each on 16 vCPUs (Intel Xeon)."]}